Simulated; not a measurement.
{"formula": "Nb2Ru3Ga", "space_group": "Cmmm", "property": "Mössbauer parameters", "of": {"nucleus": "99Ru"}, "method": {"name": "r²SCAN", "program": "dft", "known_error": "In our tests its isomer shifts missed 11 measured ones by 0.06 mm/s on average, of a range of 1.9."}, "notes": ["The parameters are for atoms at rest. Velocities are for the γ ray of 89.4 keV. The coupling is eQVzz, for the excited level's tabulated quadrupole moment Q of +231 mb (Stone, IAEA, INDC(NDS)-0833, 2021). A site's number counts its element's sites in the structure's order.", "The isomer shift is against Ru metal, from the density at the nucleus by a straight line that is fitted to the measured shifts of 11 sites. Four of those are complex ions, which we calculated in salts of our own choice. We haven't compared this nucleus's calculated couplings with measured ones."], "values": {"sites": {"Ru1": {"isomer_shift_mm_per_s": -0.35, "quadrupole_coupling_mm_per_s": -0.28, "Vzz_1e21_V_per_m2": -3.63, "asymmetry": 0.06, "Vzz_axis": "along a"}, "Ru2": {"isomer_shift_mm_per_s": -0.15, "quadrupole_coupling_mm_per_s": -0.18, "Vzz_1e21_V_per_m2": -2.27, "asymmetry": 0.08, "Vzz_axis": "along b"}}, "mean_isomer_shift_mm_per_s": -0.22}, "structure": {"cell": {"a": 4.336, "b": 13.146, "c": 3.158}, "sites": [["Nb", "4i", 0, 0.3365, 0], ["Ru", "2c", 0.5, 0, 0.5], ["Ru", "4j", 0, 0.1653, 0.5], ["Ga", "2a", 0, 0, 0]], "relaxed_in": "r²SCAN", "starting_structure": "a calculated one from the Alexandria database"}, "ground_state": {"method": "r²SCAN", "program": "dft", "energy_above_hull_meV_per_atom": 99, "magnetic_order": "none"}, "notes_on_the_results": {"notes": ["By Löwdin's projections, Ru1's d orbitals hold 7.42 electrons, and dxy + dx²−y² − (dxz + dyz)/2 − dz² is −0.08, with z along the axis of Vzz; Ru2's d orbitals hold 7.33 electrons, and dxy + dx²−y² − (dxz + dyz)/2 − dz² is −0.03, with z along the axis of Vzz. These counts move charge from anions to cations, so they compare only between sites with like neighbours, and to about 0.03 electron. A positive imbalance makes Vzz more positive, but uneven p orbitals, which aren't counted, often outweigh it."]}, "run_times": {"this_property": ["r²SCAN single point with electric field gradients (6 atoms, 4,500 k-points): 15 s on 16 vCPUs (AMD EPYC).", "r²SCAN single point with electric field gradients (6 atoms, 2,112 k-points): 43 s on 4 vCPUs (Intel Xeon).", "r²SCAN single point (6 atoms, 972 k-points): 44 s on 4 vCPUs (Intel Xeon).", "Together these used 9.8 vCPU-minutes."]}}